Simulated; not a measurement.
{"formula": "La2IrPdGe4", "space_group": "Amm2", "property": "plasma frequency and Fermi velocity", "method": {"name": "r²SCAN", "program": "The DFT code and BoltzTraP2 26.3.1", "known_error": "In our tests on 28 metals, its plasma frequencies missed the measured ones by 13% in the median and were mostly too high, most of all in the magnets Fe and FeSn, at 1.7 and 2.6 times the measured."}, "notes": ["BoltzTraP2 interpolated the bands from 216 irreducible k-points. The sums over the Fermi surface are at 300 K, without spin–orbit coupling. The plasma frequency is Drude's, unscreened. All electrons are taken to have one mean free path λ, which isn't calculated. Correlations that make electrons heavier are left out."], "structure": {"cell": {"a": 4.412, "b": 4.406, "c": 17.276}, "sites": [["La", "2a", 0, 0, 0], ["La", "2b", 0.5, 0, 0.2179], ["Ir", "2a", 0, 0, 0.7905], ["Pd", "2b", 0.5, 0, 0.431], ["Ge", "2a", 0, 0, 0.3594], ["Ge", "2a", 0, 0, 0.6505], ["Ge", "2b", 0.5, 0, 0.5739], ["Ge", "2b", 0.5, 0, 0.858]], "relaxed_in": "r²SCAN", "starting_structure": "a calculated one from the Open Quantum Materials Database"}, "values": {"plasma_frequency_eV": 4.15, "rms_fermi_velocity_1e5_m_per_s": 5.31, "resistivity_times_mean_free_path_1e-16_ohm_m2": 16.4, "lowest_plasma_frequency_eV": 2.26, "highest_plasma_frequency_eV": 4.85, "resistivity_times_mean_free_path_along_best_axis_1e-16_ohm_m2": 12.4, "resistivity_times_mean_free_path_along_worst_axis_1e-16_ohm_m2": 47.6}, "ground_state": {"method": "r²SCAN", "program": "dft", "energy_above_hull_meV_per_atom": 2, "magnetic_order": "none"}, "notes_on_the_results": {"notes": ["The plasma frequency is 4.85 eV along b, 4.80 along a and 2.26 along c, with a root mean square of 4.15. On their own k-mesh, these sums have 0.49 states per eV and atom at the Fermi level.", "The resistivity times λ is 12.4 × 10⁻¹⁶ Ω m² along b, 12.4 along a and 47.6 along c, with a harmonic mean of 16.4."]}, "run_times": {"this_property": ["r²SCAN single point with band energies (8 atoms, 270 k-points, bands at 112 k-points): 38 s on 4 vCPUs (AMD EPYC).", "r²SCAN single point with band energies, 2 runs (8 atoms, 270 k-points): 14 s (bands at 216 k-points) and 22 s (bands at 320 k-points) on 16 vCPUs (AMD EPYC).", "BoltzTraP2, band interpolation and Boltzmann transport, 2 runs (8 atoms, 5 bands): 4 s (112 irreducible k-points) and 4 s (216 irreducible k-points) on 4 vCPUs (Intel Xeon).", "Together these used 13 vCPU-minutes."]}}